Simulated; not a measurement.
{"formula": "RbTl2Np3O12", "space_group": "R-3m", "property": "band gap", "method": {"name": "HSE06, without phonons or spin–orbit coupling, but for the values that name the coupling", "program": "dft", "known_error": "In our three tests on gaps that end in an empty f level, HSE06 without spin–orbit coupling lay 0 to 1.1 eV above the measured optical gap."}, "notes": ["The change that spin–orbit coupling makes to the gap is from HSE06 made self-consistent with it.", "The remaining notes are on the crystal's structure and ground state.", "The ground state's two gaps alone don't show whether spin–orbit coupling has inverted the bands."], "structure": {"cell": {"a": 7.974, "c": 17.535}, "sites": [["Rb", "3a", 0, 0, 0], ["Tl", "6c", 0, 0, 0.3867], ["Np", "9d", 0.5, 0, 0.5], ["O", "18h", 0.1268, 0.8732, 0.144], ["O", "18h", 0.1335, 0.8665, 0.7331]], "relaxed_in": "r²SCAN", "starting_structure": "a calculated one from the Alexandria database"}, "values": {"band_gap_eV": 2.32, "gap_type": "direct", "valence_top_at": "Γ", "conduction_bottom_at": "Γ", "least_direct_gap_eV": 2.32, "band_gap_with_spin_orbit_eV": 2.0, "least_direct_gap_with_spin_orbit_eV": 2.0}, "ground_state": {"method": "r²SCAN", "program": "dft", "energy_above_hull_meV_per_atom": 71, "band_gap_eV": 0.88, "band_gap_with_spin_orbit_eV": 0.56, "magnetic_order": "none"}, "run_times": {"this_property": ["HSE06 single point (18 atoms, 4×4×4 k-mesh): 77 s on 16 vCPUs (Intel Xeon).", "HSE06 single point with band energies, 2 runs (18 atoms): 78 s (3×3×3 k-mesh, bands at 3 k-points) and 2.1 min (50 k-points, bands at 2 k-points) on 16 vCPUs (Intel Xeon).", "HSE06+SOC single point (18 atoms, 50 k-points): 14 min on 16 vCPUs (Intel Xeon).", "Together these used 5.0 vCPU-hours."]}}